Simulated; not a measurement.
{"formula": "YAuS2", "space_group": "R-3m", "property": "relaxed structure and formation energy", "method": {"name": "r²SCAN+rVV10", "program": "our DFT code"}, "notes": ["A learned potential took the relaxation's first steps, and DFT finished it. No distortion of lower symmetry was looked for, except any that an order of spins or orbitals brings, so the crystal may be unstable against one.", "The values with spin–orbit coupling rest on a further run, with no atom moved. All the others leave it out. In our tests on six compounds, our DFT code and VASP differed by 0.01 eV per atom on average in the coupling's effect on the formation energy.", "The hull is built from a list of measured and predicted phases of these elements, in the same method. Most of those were relaxed by a learned potential and then loosely by DFT, which in a few left the potential's cell as it was.", "In our tests the cohesive energies of 22 transition metals missed by 0.4 eV per atom on average, and a compound carries its elements' errors in proportion.", "The formation energy is relative to hcp Y (ferromagnetic in r²SCAN+rVV10, unlike the real metal; the moments lower that metal by about 40 meV per Y atom), fcc Au and orthorhombic S₈.", "The gap in r²SCAN+rVV10 is typically 20 to 30% too narrow, by our tests.", "With spin–orbit coupling a gap in r²SCAN+rVV10 is usually too narrow, so it needn't be nearer the real one than the gap without."], "structure": {"cell": {"a": 4.06, "c": 22.081}, "sites": [["Y", "3a", 0, 0, 0], ["Au", "3b", 0, 0, 0.5], ["S", "6c", 0, 0, 0.3968]], "relaxed_in": "r²SCAN+rVV10", "before_relaxation": {"source": "a calculated one from the Alexandria database", "space_group": "R-3m", "cell": {"a": 4.136, "c": 22.109}, "sites": [["Y", "3a", 0, 0, 0], ["Au", "3b", 0, 0, 0.5], ["S", "6c", 0, 0, 0.3957]]}}, "values": {"formation_energy_eV_per_atom": -1.461, "energy_above_hull_meV_per_atom": 78, "cohesive_energy_eV_per_atom": 5.04, "band_gap_eV": 2.05, "gap_is_direct": false, "least_direct_gap_eV": 2.75, "density_g_per_cm3": 5.53, "volume_Å3_per_atom": 26.27, "magnetic_order": "none", "formation_energy_with_spin_orbit_eV_per_atom": -1.447, "band_gap_with_spin_orbit_eV": 1.87, "least_direct_gap_with_spin_orbit_eV": 2.64, "dimensions_of_bonding": 3, "is_polar": false, "nearest_neighbours_Å": {"Au–S": 2.28, "Y–S": 2.73}, "neighbours": {"Y": "6 S at 2.73 Å [YS₆ octahedron, angles 84 to 96°]", "Au": "2 S at 2.28 Å (180° apart)", "S": "1 Au at 2.28 Å and 3 Y at 2.73 Å"}, "lowest_mixture_of_other_formulas": [{"formula": "Y2S3", "space_group": "Pnma", "share_of_atoms": 0.625, "formation_energy_eV_per_atom": -2.427, "structure_is_from": "the Materials Project"}, {"formula": "AuS", "space_group": "C2/m", "share_of_atoms": 0.25, "formation_energy_eV_per_atom": -0.089, "structure_is_from": "our own calculations"}, {"formula": "Au", "share_of_atoms": 0.125}], "energy_above_that_mixture_meV_per_atom": 78}, "notes_on_the_results": {"notes": ["Through its 6 S, Y shares edges with 6 Y. That count leaves out Au.", "Another structure of this formula, one built by analogy with a form of YCuS₂, in space group Pnma, lies 37 meV per atom below the crystal. That structure has a formation energy of −1.498 eV per atom and 23.5 Å³ per atom, and is listed with 16 atoms in its primitive cell. On its own mesh of k-points, that structure's gap is 2.4 eV in r²SCAN+rVV10.", "The Y₂S₃ in the mixture lies 10 meV per atom below a measured form, which is in space group P2_1/m (COD 4030479).", "No moments survive from a start with parallel spins.", "The band gap is indirect, from the zone-boundary point k = (0, 0, 1.5) to a point near k = (0.4, 0, 1.4). The least direct gap lies at a point near k = (0.35, 0, 1.29). Here k is in the reciprocal axes of the conventional cell."], "on_the_method": {"known_error": "On compounds with a large volume per atom in our tests, it missed measured formation enthalpies by 0.06 eV per atom and volumes by 1.7% on average. Its competing phases and elements may have used any of our builds. Put on one zero, their energies agreed within 0.13 meV per atom in nine of ten, but about one magnetic run in fifty ended in another state."}}, "run_times": {"relaxation_and_ground_state": ["The learned potential PET-MAD, first guess at the structure, which DFT may not use (4 atoms): 12 s on 4 vCPUs (AMD EPYC).", "Our DFT code, r²SCAN+rVV10 single point, 3 runs (4 atoms): from 4 s (64 k-points) to 9 s (400 k-points) on 4 vCPUs (AMD EPYC), summing to 20 s.", "Our DFT code, r²SCAN+rVV10 relaxation (4 atoms, 100 k-points, 5 steps): 7 s on 4 vCPUs (AMD EPYC).", "Our DFT code, r²SCAN+rVV10 single point with band energies, 3 runs (4 atoms, 100 k-points): from 5 s (bands at 18 k-points) to 7 s (bands at 38 k-points) on 4 vCPUs (AMD EPYC), summing to 19 s.", "Our DFT code, r²SCAN+rVV10+SOC single point with band energies (4 atoms, 64 k-points, bands at 10 k-points): 6 s on 4 vCPUs (AMD EPYC).", "Our DFT code, r²SCAN+rVV10+SOC single point with band energies (4 atoms, 64 k-points, with a search for the band edges over many further k-points): 4 s on 16 vCPUs (AMD EPYC).", "Together these used 5.3 vCPU-minutes."]}}